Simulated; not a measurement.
{"formula": "Sc11Ni4Al9", "space_group": "Cmmm", "property": "plasma frequency and Fermi velocity", "method": {"name": "r²SCAN", "program": "The DFT code and BoltzTraP2 26.3.1", "known_error": "In our tests on 28 metals, its plasma frequencies missed the measured ones by 13% in the median and were mostly too high, most of all in the magnets Fe and FeSn, at 1.7 and 2.6 times the measured."}, "notes": ["BoltzTraP2 interpolated the bands from 1557 irreducible k-points. The sums over the Fermi surface are at 300 K, without spin–orbit coupling. The plasma frequency is Drude's, unscreened. All electrons are taken to have one mean free path λ, which isn't calculated. Correlations that make electrons heavier are left out."], "structure": {"cell": {"a": 13.25, "b": 19.919, "c": 3.26}, "sites": [["Sc", "2a", 0, 0, 0], ["Sc", "4g", 0.3088, 0, 0], ["Sc", "4i", 0, 0.1601, 0], ["Sc", "4i", 0, 0.3728, 0], ["Sc", "8p", 0.2418, 0.1716, 0], ["Ni", "8q", 0.1537, 0.3981, 0.5], ["Al", "2c", 0.5, 0, 0.5], ["Al", "8q", 0.1031, 0.265, 0.5], ["Al", "8q", 0.1484, 0.0701, 0.5]], "relaxed_in": "r²SCAN", "starting_structure": "a calculated one from the Alexandria database"}, "values": {"plasma_frequency_eV": 2.68, "rms_fermi_velocity_1e5_m_per_s": 3.24, "resistivity_times_mean_free_path_1e-16_ohm_m2": 24.6, "lowest_plasma_frequency_eV": 1.5, "highest_plasma_frequency_eV": 3.93, "resistivity_times_mean_free_path_along_best_axis_1e-16_ohm_m2": 12.9, "resistivity_times_mean_free_path_along_worst_axis_1e-16_ohm_m2": 56.7}, "ground_state": {"method": "r²SCAN", "program": "dft", "energy_above_hull_meV_per_atom": 0, "magnetic_order": "none"}, "notes_on_the_results": {"notes": ["The plasma frequency is 3.93 eV along c, 1.96 along a and 1.50 along b, with a root mean square of 2.68. On their own k-mesh, these sums have 0.47 states per eV and atom at the Fermi level.", "The resistivity times λ is 12.9 × 10⁻¹⁶ Ω m² along c, 37.8 along a and 56.7 along b, with a harmonic mean of 24.6."]}, "run_times": {"this_property": ["r²SCAN single point with band energies, 10 runs (24 atoms, 108 k-points): from 17 s (bands at 36 k-points) to 96 s (bands at 624 k-points) on 16 vCPUs (AMD EPYC), summing to 9.2 min.", "BoltzTraP2, band interpolation and Boltzmann transport, 5 runs (24 atoms): from 4 s (14 bands, 36 irreducible k-points) to 19 s (15 bands, 1,557 irreducible k-points) on 4 vCPUs (AMD EPYC), summing to 41 s.", "Together these used 2.5 vCPU-hours."]}}